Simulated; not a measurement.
{"title": "In in place of Si, by its depth in Cl-covered Si(001)-2×1", "sort": "surface segregation", "process": "epitaxy on Si from the vapour, or its doping, pretreatment or contamination", "equation": "In (deep) + Si (shallow) → In (shallow) + Si (deep)", "surface": "Cl-covered Si(001)-2×1: rows of dimers, eight to a cell. Each dangling bond bears Cl.", "series": [{"series": "surface segregation, as the dopant changes (crystal: Si; face: (001)-2×1; cover: Cl)", "what_changes": "the dopant", "here": "In"}, {"series": "surface segregation, as the cover changes (dopant: In; crystal: Si; face: (001)-2×1)", "what_changes": "the cover", "here": "Cl"}, {"series": "surface segregation, as the crystal changes (dopant: In; face: (001)-2×1; cover: Cl)", "what_changes": "the crystal", "here": "Si"}, {"series": "surface segregation, as the face changes (dopant: In; crystal: Si; cover: Cl)", "what_changes": "the face", "here": "(001)-2×1"}], "method": {"slab": "The slab has 14 atomic layers, and was built at the bulk's r²SCAN+rVV10 lattice constants. Its lowest two layers are held, as is the underside's ending of H. The top's reconstruction and cover were chosen, and weren't tested against others. The dopant was relaxed from the lattice's sites. No other form, such as an interstitial, was searched for. For this record DFT relaxed all but the 64 held atoms of the slab's 272 (InSi₂₂₃H₃₂Cl₁₆), in a periodic cell of 15.37 by 15.37 Å at 90° (2.36 nm²) that is 32.5 Å high.", "dft": "Plane-wave PAW DFT in our DFT code, with a cutoff of 510 eV (around which the plane waves fade out), the single k-point (0.25, 0.25), Gaussian smearing of 0.02 eV and a dipole correction. Each gas is one molecule in a box, at the same cutoff. Structures were converged on r²SCAN+rVV10's own forces, to 0.03 eV/Å unless a doubt says otherwise, by our optimiser, in which a learned potential only chooses the next point. Each energy is then a single point with a search for lower electronic states, magnetic ones included. The values in HSE06-D3(BJ), rev-vdW-DF2, RPBE and ωB97M-V are such single points on r²SCAN+rVV10's structures, and not those methods' own minima or saddles. RPBE has no dispersion term, so can put a state that dispersion binds, as it does a large adsorbed molecule, far too high.", "search": "Each slab was relaxed by DFT from the built lattice, with no search for rebuilt forms, so a lower form may exist."}, "known_errors": ["This sort of step missed our check against measurements. Against 6 measured segregation enthalpies on Si(001) and Ge(001), r²SCAN+rVV10 was off by 0.29 eV on average (53% of their mean size), and too low in 4. On the same structures the error was 0.30 eV (53%) in HSE06-D3(BJ), 0.26 eV (47%) in rev-vdW-DF2, 0.28 eV (51%) in RPBE. Of 9 differences over 0.3 eV between those cases, r²SCAN+rVV10 had the right sign in 8, and was off by 0.39 eV (72%) on average. The references are all one laboratory's, from growth that may not have reached equilibrium, and no compound was checked.", "On our structures, mostly of non-metals, VASP's single points repeated 133 of r²SCAN+rVV10's barriers to 0.008 eV on average (1% of their mean size), and 159 reaction energies to 0.012 eV (1%). A finer k-mesh moved such values by under 0.01 eV on average (under 1%), and by 0.17 eV at most.", "Segregation energies can depend more on the k-mesh than that average, where the dopant gives a carrier. A dopant can also give its carrier to the surface's own states, and its energy then needn't have levelled off by the deep reference's layer.", "Energies are electronic ones, extrapolated to no smearing, with no zero-point, thermal or entropy terms and no spin–orbit coupling. They hold for this slab and coverage, and the slab's size wasn't varied for this case."], "values": [{"quantity": "segregation energy to the top atomic layer", "definition": "The neutral slab's energy with the In atom there, less that with it in the ninth atomic layer, so it's negative where the shallower site is favoured. There is one In atom to 236 Å² of the face, so neither state is the dilute bulk's. In a covered site the In atom starts bonded to that site's Cl.", "eV": {"r²SCAN+rVV10": -0.53, "HSE06-D3(BJ)": -0.48, "rev-vdW-DF2": -0.53, "RPBE": -0.61}, "agreement": "The slab's 3 methods with dispersion agree on the sign, and span 0.05 eV, or 9% of r²SCAN+rVV10's value. RPBE, without dispersion, has the same sign as r²SCAN+rVV10."}, {"quantity": "segregation energy to the second atomic layer", "definition": "As for the value before, at this site.", "eV": {"r²SCAN+rVV10": -0.17, "HSE06-D3(BJ)": -0.15, "rev-vdW-DF2": -0.2, "RPBE": -0.19}, "agreement": "The slab's 3 methods with dispersion agree on the sign, and span 0.05 eV, or 29% of r²SCAN+rVV10's value. RPBE, without dispersion, has the same sign as r²SCAN+rVV10."}, {"quantity": "segregation energy to the third atomic layer (between the dimer rows)", "definition": "As for the value before, at this site.", "eV": {"r²SCAN+rVV10": -0.33, "HSE06-D3(BJ)": -0.3, "rev-vdW-DF2": -0.32, "RPBE": -0.35}, "agreement": "The slab's 3 methods with dispersion agree on the sign, and span 0.03 eV, or 9% of r²SCAN+rVV10's value. RPBE, without dispersion, has the same sign as r²SCAN+rVV10."}, {"quantity": "segregation energy to the third atomic layer (under a dimer row)", "definition": "As for the value before, at this site.", "eV": {"r²SCAN+rVV10": 0.05, "HSE06-D3(BJ)": 0.12, "rev-vdW-DF2": 0.02, "RPBE": 0.02}, "agreement": "The slab's 3 methods with dispersion agree on the sign, and span 0.10 eV."}, {"quantity": "segregation energy to the fourth atomic layer (between the dimer rows)", "definition": "As for the value before, at this site.", "eV": {"r²SCAN+rVV10": -0.25, "HSE06-D3(BJ)": -0.21, "rev-vdW-DF2": -0.25, "RPBE": -0.28}, "agreement": "The slab's 3 methods with dispersion agree on the sign, and span 0.04 eV, or 16% of r²SCAN+rVV10's value. RPBE, without dispersion, has the same sign as r²SCAN+rVV10."}, {"quantity": "segregation energy to the fourth atomic layer (under a dimer row)", "definition": "As for the value before, at this site.", "eV": {"r²SCAN+rVV10": 0.15, "HSE06-D3(BJ)": 0.15, "rev-vdW-DF2": 0.13, "RPBE": 0.14}, "agreement": "The slab's 3 methods with dispersion agree on the sign, and span 0.02 eV, or 13% of r²SCAN+rVV10's value. RPBE, without dispersion, has the same sign as r²SCAN+rVV10."}, {"quantity": "segregation energy to the sixth atomic layer", "definition": "As for the value before, at this site.", "eV": {"r²SCAN+rVV10": -0.03, "HSE06-D3(BJ)": -0.03, "rev-vdW-DF2": -0.04, "RPBE": -0.03}, "agreement": "The slab's 3 methods with dispersion agree on the sign, and span 0.01 eV."}, {"quantity": "segregation energy to the top atomic layer, with that site's Cl gone to the gas as ½ Cl₂", "definition": "The energy of the slab with a bare In atom in its top layer and of half a Cl₂ molecule, less that of the wholly covered slab with the In atom in the ninth atomic layer.", "eV": {"r²SCAN+rVV10": 1.09, "HSE06-D3(BJ)": 0.93, "rev-vdW-DF2": 0.97, "RPBE": 0.65}, "agreement": "The slab's 3 methods with dispersion agree on the sign, and span 0.16 eV, or 15% of r²SCAN+rVV10's value. RPBE, without dispersion, has the same sign as r²SCAN+rVV10."}], "notes": ["HSE06-D3(BJ)'s values are less sure, since the program warned of the state “In in the top atomic layer”, the state “In in the second atomic layer”, the state “In in the third atomic layer (between the dimer rows)”, the state “In in the third atomic layer (under a dimer row)”, the state “In in the fourth atomic layer (between the dimer rows)” and the state “In in the fourth atomic layer (under a dimer row)” (gap may close)."], "states": {"about": "All of these are r²SCAN+rVV10's, unless a key names another method. An atom's number is its place in the cell, and a bonded neighbour is any atom within about 1.3 times the sum of the covalent radii, which at a saddle can be a mere contact. Bader's charges are left out where their basins were doubtful, and on a slab with covalent bonds between like atoms, where their signs can mislead. Löwdin's are on another scale, and are too positive by the electrons that their orbitals miss, as their mean shows. Atoms' moments are Hirshfeld's. A slab's gap and edges are those of the whole thin slab at its k-points, surface states and underside included, so they aren't the material's own. Those points omit Γ, so they can overstate even the slab's gap, and serve only to compare states. Where a molecule has no bound empty level, its LUMO is a state of its box. The dipole is the whole cell's, and is positive where its positive end is on top.", "each": [{"state": "In in the top atomic layer", "formula": "InSi₂₂₃H₃₂Cl₁₆", "forms_relaxed_by_dft": 1, "bonded_neighbours_Å": {"In11": "Cl271 2.34, Si12 2.61, Si23 2.66, Si27 2.68"}, "loewdin_charges_e": {"In11": 0.33, "mean of all atoms": 0.04}, "moments_muB": {"cell": 1.0, "Si27": 0.16, "Si23": 0.14, "In11": 0.11}, "gap_eV": {"r²SCAN+rVV10": 0.24, "HSE06-D3(BJ)": 0.51}, "band_edges_from_the_vacuum_eV": {"r²SCAN+rVV10": {"highest_filled": -6.2, "lowest_empty": -5.96}, "HSE06-D3(BJ)": {"highest_filled": -6.51, "lowest_empty": -6.0}}, "dipole_e_Å": -1.42, "positions_Å": "In11 8.45 7.68 24.94; Si12 11.04 7.69 24.63; Si23 7.74 5.74 23.27; Si27 7.74 9.65 23.26; Cl271 7.53 7.70 27.09"}, {"state": "In in the second atomic layer", "formula": "InSi₂₂₃H₃₂Cl₁₆", "forms_relaxed_by_dft": 1, "bonded_neighbours_Å": {"In23": "Si38 2.52, Si11 2.59, Si39 2.59, Si7 2.60"}, "loewdin_charges_e": {"In23": -0.02, "mean of all atoms": 0.04}, "moments_muB": {"cell": 1.0, "Si7": 0.15, "In23": 0.13, "Si11": 0.12}, "gap_eV": {"r²SCAN+rVV10": 0.2, "HSE06-D3(BJ)": 0.46}, "band_edges_from_the_vacuum_eV": {"r²SCAN+rVV10": {"highest_filled": -6.0, "lowest_empty": -5.8}, "HSE06-D3(BJ)": {"highest_filled": -6.29, "lowest_empty": -5.83}}, "dipole_e_Å": -1.13, "positions_Å": "Si7 8.55 3.69 24.74; Si11 8.53 7.84 24.77; In23 7.65 5.78 23.47; Si38 5.62 5.77 21.98; Si39 9.63 5.76 21.81"}, {"state": "In in the third atomic layer (between the dimer rows)", "formula": "InSi₂₂₃H₃₂Cl₁₆", "forms_relaxed_by_dft": 1, "bonded_neighbours_Å": {"In38": "Si22 2.51, Si23 2.51, Si54 2.60, Si58 2.60"}, "loewdin_charges_e": {"In38": -0.01, "mean of all atoms": 0.04}, "moments_muB": {"cell": 1.0, "Si58": 0.11, "Si54": 0.11}, "gap_eV": {"r²SCAN+rVV10": 0.16, "HSE06-D3(BJ)": 0.39}, "band_edges_from_the_vacuum_eV": {"r²SCAN+rVV10": {"highest_filled": -6.08, "lowest_empty": -5.91}, "HSE06-D3(BJ)": {"highest_filled": -6.4, "lowest_empty": -6.01}}, "dipole_e_Å": -1.29, "positions_Å": "Si22 3.60 5.77 23.45; Si23 7.93 5.76 23.45; In38 5.77 5.77 22.19; Si54 5.77 3.75 20.54; Si58 5.76 7.78 20.54"}, {"state": "In in the third atomic layer (under a dimer row)", "formula": "InSi₂₂₃H₃₂Cl₁₆", "forms_relaxed_by_dft": 1, "bonded_neighbours_Å": {"In39": "Si24 2.55, Si23 2.55, Si55 2.55, Si59 2.56"}, "loewdin_charges_e": {"In39": -0.02, "mean of all atoms": 0.04}, "moments_muB": {"cell": 1.0, "In39": 0.11}, "gap_eV": {"r²SCAN+rVV10": 0.16, "HSE06-D3(BJ)": 0.39}, "band_edges_from_the_vacuum_eV": {"r²SCAN+rVV10": {"highest_filled": -6.12, "lowest_empty": -5.96}, "HSE06-D3(BJ)": {"highest_filled": -6.44, "lowest_empty": -6.05}}, "dipole_e_Å": -1.38, "positions_Å": "Si23 7.63 5.77 23.50; Si24 11.59 5.77 23.51; In39 9.61 5.77 21.90; Si55 9.61 3.73 20.36; Si59 9.61 7.81 20.36"}, {"state": "In in the fourth atomic layer (between the dimer rows)", "formula": "InSi₂₂₃H₃₂Cl₁₆", "forms_relaxed_by_dft": 1, "bonded_neighbours_Å": {"In58": "Si74 2.53, Si75 2.53, Si42 2.58, Si38 2.59"}, "loewdin_charges_e": {"In58": -0.01, "mean of all atoms": 0.04}, "moments_muB": {"cell": 1.0, "Si38": 0.11}, "gap_eV": {"r²SCAN+rVV10": 0.11, "HSE06-D3(BJ)": 0.3}, "band_edges_from_the_vacuum_eV": {"r²SCAN+rVV10": {"highest_filled": -5.98, "lowest_empty": -5.87}, "HSE06-D3(BJ)": {"highest_filled": -6.28, "lowest_empty": -5.97}}, "dipole_e_Å": -1.15, "positions_Å": "Si38 5.77 5.63 22.24; Si42 5.76 9.74 22.24; In58 5.77 7.69 20.67; Si74 3.77 7.69 19.12; Si75 7.76 7.68 19.12"}, {"state": "In in the fourth atomic layer (under a dimer row)", "formula": "InSi₂₂₃H₃₂Cl₁₆", "forms_relaxed_by_dft": 1, "bonded_neighbours_Å": {"In59": "Si76 2.51, Si75 2.51, Si39 2.54, Si43 2.54"}, "loewdin_charges_e": {"In59": -0.03, "mean of all atoms": 0.04}, "moments_muB": {"cell": 1.0, "In59": 0.11}, "gap_eV": {"r²SCAN+rVV10": 0.11, "HSE06-D3(BJ)": 0.3}, "band_edges_from_the_vacuum_eV": {"r²SCAN+rVV10": {"highest_filled": -6.0, "lowest_empty": -5.9}, "HSE06-D3(BJ)": {"highest_filled": -6.3, "lowest_empty": -6.0}}, "dipole_e_Å": -1.27, "positions_Å": "Si39 9.60 5.60 21.90; Si43 9.62 9.78 21.90; In59 9.61 7.68 20.46; Si75 7.48 7.68 19.14; Si76 11.74 7.69 19.14"}, {"state": "In in the sixth atomic layer", "formula": "InSi₂₂₃H₃₂Cl₁₆", "forms_relaxed_by_dft": 1, "bonded_neighbours_Å": {"In87": "Si71 2.51, Si103 2.52, Si75 2.53, Si102 2.57"}, "loewdin_charges_e": {"In87": -0.03, "mean of all atoms": 0.04}, "moments_muB": {"cell": 1.0, "Si102": 0.13}, "gap_eV": {"r²SCAN+rVV10": 0.14, "HSE06-D3(BJ)": 0.35}, "band_edges_from_the_vacuum_eV": {"r²SCAN+rVV10": {"highest_filled": -5.98, "lowest_empty": -5.84}, "HSE06-D3(BJ)": {"highest_filled": -6.3, "lowest_empty": -5.95}}, "dipole_e_Å": -1.24, "positions_Å": "Si71 7.59 3.69 19.31; Si75 7.58 7.84 19.30; In87 7.68 5.75 17.87; Si102 5.59 5.78 16.36; Si103 9.72 5.76 16.41"}, {"state": "In in the ninth atomic layer", "formula": "InSi₂₂₃H₃₂Cl₁₆", "forms_relaxed_by_dft": 1, "bonded_neighbours_Å": {"In139": "Si123 2.51, Si151 2.51, Si155 2.52, Si122 2.58"}, "loewdin_charges_e": {"In139": -0.03, "mean of all atoms": 0.04}, "moments_muB": {"cell": 1.0, "Si122": 0.14, "In139": 0.11}, "gap_eV": {"r²SCAN+rVV10": 0.14, "HSE06-D3(BJ)": 0.35}, "band_edges_from_the_vacuum_eV": {"r²SCAN+rVV10": {"highest_filled": -5.94, "lowest_empty": -5.8}, "HSE06-D3(BJ)": {"highest_filled": -6.25, "lowest_empty": -5.91}}, "dipole_e_Å": -1.11, "positions_Å": "Si122 5.61 7.71 15.22; Si123 9.76 7.69 15.29; In139 7.76 7.68 13.77; Si151 7.68 5.63 12.33; Si155 7.67 9.75 12.34"}, {"state": "In in the top atomic layer, without that site's Cl", "formula": "InSi₂₂₃H₃₂Cl₁₅", "forms_relaxed_by_dft": 1, "bonded_neighbours_Å": {"In11": "Si23 2.54, Si27 2.54, Si12 2.60"}, "loewdin_charges_e": {"In11": 0.27, "mean of all atoms": 0.04}, "gap_eV": {"r²SCAN+rVV10": 1.25, "HSE06-D3(BJ)": 1.68}, "band_edges_from_the_vacuum_eV": {"r²SCAN+rVV10": {"highest_filled": -5.95, "lowest_empty": -4.7}, "HSE06-D3(BJ)": {"highest_filled": -6.25, "lowest_empty": -4.57}}, "dipole_e_Å": -1.05, "positions_Å": "In11 8.50 7.69 24.53; Si12 11.10 7.69 24.62; Si23 7.71 5.63 23.28; Si27 7.71 9.75 23.28"}, {"state": "Cl₂ in the gas", "formula": "Cl₂", "bonded_neighbours_Å": {"Cl1": "Cl2 1.99"}, "loewdin_charges_e": {"Cl1": 0.05, "mean of all atoms": 0.05}, "homo_lumo_gap_eV": {"r²SCAN+rVV10": 3.47, "HSE06-D3(BJ)": 4.75}}]}, "run_times": ["a run of our DFT code that needed more memory, 8 runs (272 atoms): 442 to 1,302 s each on 16 vCPUs (AMD EPYC, Intel Xeon).", "r²SCAN+rVV10 relaxation in our DFT code, with the learned potential PET-MAD choosing the steps, 8 runs (272 atoms): 324 to 925 s each on 32 vCPUs (AMD EPYC, Intel Xeon).", "r²SCAN+rVV10 single point in our DFT code, with a search for lower electronic states, 9 runs (271 to 272 atoms): 215 to 524 s each on 16 vCPUs (AMD EPYC).", "r²SCAN+rVV10 relaxation in our DFT code, with the learned potential PET-MAD choosing the steps (271 atoms): 127 s on 16 vCPUs (AMD EPYC).", "r²SCAN+rVV10 relaxation of a molecule in our DFT code, with the learned potential PET-MAD choosing the steps (2 atoms): 25 s on 8 vCPUs (AMD EPYC).", "r²SCAN+rVV10 single point of a molecule in our DFT code, with a search for lower electronic states (2 atoms): 19 s on 8 vCPUs (AMD EPYC).", "rev-vdW-DF2 single point in our DFT code, with a search for lower electronic states, 9 runs (271 to 272 atoms): 147 to 616 s each on 16 vCPUs (AMD EPYC, Intel Xeon).", "RPBE single point in our DFT code, with a search for lower electronic states, 9 runs (271 to 272 atoms): 109 to 664 s each on 16 vCPUs (AMD EPYC, Intel Xeon).", "HSE06-D3(BJ) single point in our DFT code, with a search for lower electronic states, 9 runs (271 to 272 atoms): 33 to 40 s each on one H200.", "ωB97M-V single point in our DFT code, with a search for lower electronic states (271 atoms): 140 s on one H200.", "rev-vdW-DF2 single point of a molecule in our DFT code, with a search for lower electronic states (2 atoms): 15 s on 8 vCPUs (Intel Xeon).", "RPBE single point of a molecule in our DFT code, with a search for lower electronic states (2 atoms): 8 s on 8 vCPUs (Intel Xeon).", "HSE06-D3(BJ) single point of a molecule in our DFT code, with a search for lower electronic states (2 atoms): 13 s on 8 vCPUs (Intel Xeon).", "ωB97M-V single point of a molecule in our DFT code, with a search for lower electronic states (2 atoms): 32 s on 8 vCPUs (Intel Xeon)."]}